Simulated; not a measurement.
{"formula": "Bi2O3", "space_group": "Pccn", "property": "orbital make-up of the electronic states", "method": {"name": "r²SCAN, with Löwdin's projections of the states", "program": "our DFT code", "known_error": "In our tests on 61 crystals, our DFT code and VASP agreed within 0.05 eV on a centre and 1 point on a share nine times in ten, but another choice of orbitals often changes a share by 10 to 60% of itself, and typically moves a centre by 0.1 eV, or by 0.3 for an early metal's d and 0.7 for a metal's p."}, "notes": ["Our DFT code projects the states on free atoms' orbitals, made orthogonal by Löwdin's method, and our own script averages over energy, so counts and shares are approximate.", "A shell's centre is the mean energy of the middle 80% of its filled states, over all its element's atoms, and its marks are the means around their 10% and 90% points. Its count includes its share of the bonds, so a formally empty shell has one too.", "What a shell has below the lowest energy that is counted, as in the 2s bands of N, O and F, is left out, so its count can be short.", "Energies are from the valence-band top, and states are counted down to −12 eV, or −17 for Bi 6s. A shell may have gaps between its marks, so its centre is a mean and needn't be a level. Weight in a distant band can pull a mark far out, and the centre too.", "The shares of the highest filled and the lowest empty state are means over any states that are degenerate with them. Those within 0.3 eV can differ, since a flatter band nearby can outweigh that state.", "The rest of the states lies in shells that aren't named, such as most elements' outer s, or in no orbital, as between the atoms.", "These states are calculated without spin–orbit coupling, which would split Bi 6p."], "values": {"filled_shells": {"Bi 6s": {"electrons_per_atom": 1.7, "centre_eV": -8.24, "lower_mark_eV": -10.0, "upper_mark_eV": -1.4}, "Bi 6p": {"electrons_per_atom": 1.5, "centre_eV": -3.16, "lower_mark_eV": -4.8, "upper_mark_eV": -1.0}, "O 2p": {"electrons_per_atom": 5.0, "centre_eV": -2.29, "lower_mark_eV": -5.5, "upper_mark_eV": -0.6}}, "shares_within_0.3_eV_of_the_valence_band_top_percent": {"O 2p": 74, "Bi 6s": 14, "Bi 6p": 10, "the rest": 2}, "shares_within_0.3_eV_of_the_conduction_band_bottom_percent": {"Bi 6p": 64, "O 2p": 16, "Bi 6s": 3, "the rest": 17}, "shares_of_the_highest_filled_state_percent": {"O 2p": 73, "Bi 6s": 15, "Bi 6p": 10, "the rest": 2}, "shares_of_the_lowest_empty_state_percent": {"Bi 6p": 63, "O 2p": 17, "Bi 6s": 3, "the rest": 17}}, "structure": {"cell": {"a": 5.118, "b": 12.688, "c": 5.601}, "sites": [["Bi", "8e", 0.0418, 0.1261, 0.1823], ["O", "4c", 0.25, 0.25, 0.4902], ["O", "8e", 0.1255, 0.0575, 0.8342]], "relaxed_in": "r²SCAN", "starting_structure": "a measured one from the Crystallography Open Database"}, "ground_state": {"method": "r²SCAN", "program": "our DFT code", "energy_above_hull_meV_per_atom": 0, "magnetic_order": "none"}, "notes_on_the_results": {"notes": ["The remaining notes are on the crystal's structure and ground state.", "Without spin–orbit coupling, a wide gap in r²SCAN of an oxide of Bi is typically within about 10% of the measured edge of absorption."]}, "run_times": {"this_property": ["Our DFT code, r²SCAN single point with density of states (20 atoms, 75 k-points, 550-point k-mesh for the density of states): 24 s on 16 vCPUs (AMD EPYC)."]}}